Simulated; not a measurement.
{"formula": "Pd5Au6Sn", "space_group": "Immm", "property": "optical response and colour of a metal", "method": {"name": "r²SCAN", "program": "dft", "known_error": "In our tests on 21 metals, its reflectance near 633 nm missed the measured one by 4 percentage points in the median, but by 19 to 28 in copper, TiN and AuAl₂, and in an earlier test by 38 in VN."}, "notes": ["The spectrum is that of independent particles, without local fields or spin–orbit coupling. The free electrons' damping isn't calculated, but taken as 0.1 eV. The transitions between bands are smeared by 0.1 eV, and their lifetimes, which would smooth peaks and dips, are left out.", "A reflectance is a flat surface's at normal incidence, and the colour is that of its mirror reflection in daylight. They and ε are means over polarisations. The film is free-standing and has that mean ε, and the sunlight is AM1.5G. The sphere is far smaller than the wavelength, and a value for a range is a mean over photon energy.", "r²SCAN puts the filled d bands of Au too high, so any transitions from them begin too low, in a true metal by some tenths of an eV.", "The lowest plasmon is taken as the first energy at which ε₁ rises through zero with an ε₂ under 2, or under 5 if that zero is sharp."], "structure": {"cell": {"a": 4.107, "b": 8.182, "c": 11.899}, "sites": [["Pd", "2a", 0, 0, 0], ["Pd", "4i", 0, 0, 0.349], ["Pd", "4j", 0.5, 0, 0.1755], ["Au", "4h", 0, 0.2712, 0.5], ["Au", "8l", 0, 0.2404, 0.1692], ["Sn", "2d", 0.5, 0, 0.5]], "relaxed_in": "r²SCAN", "starting_structure": "a calculated one from the Alexandria database"}, "values": {"unscreened_plasma_energy_of_free_electrons_eV": 5.25, "least_unscreened_plasma_energy_over_polarisations_eV": 5.18, "polarisation_of_plasmon_and_onset": "none, as they are those of the mean ε", "lowest_plasmon_eV": null, "interband_onset_eV": null, "reflectance_percent": {"450 nm": 53, "550 nm": 59, "633 nm": 64, "650 nm": 65}, "permittivity_at_633_nm": {"ε1": -9.2, "ε2": 15}, "interband_ε2": {"0.5 eV": 94, "0.75 eV": 47, "1 eV": 33, "1.25 eV": 24, "1.5 eV": 21, "2 eV": 15, "3 eV": 9.5, "5 eV": 5.7}, "plasmonic_quality_−ε1/ε2_at_633_nm": 0.59, "colour_CIELAB": {"L*": 81, "a*": 1, "b*": 6, "C*": 6}, "sunlight_absorbed_by_an_opaque_piece_percent": 33, "daylight_through_a_10_nm_film_percent": 30, "width_of_hyperbolic_range_eV": 0.0, "absorption_of_a_small_sphere_in_water_um2_per_um3": {"400 to 700 nm": 22, "700 to 1350 nm": 4.6}, "mean_interband_ε2_from_800_to_2500_nm": 38}, "ground_state": {"method": "r²SCAN", "program": "dft", "energy_above_hull_meV_per_atom": 60, "magnetic_order": "none"}, "notes_on_the_results": {"notes": ["The free electrons' plasma energy is 5.25 eV (5.2 along a, 5.4 along b and 5.2 along c). The mean ε₁ first rises through zero at 6.36 eV, but with an ε₂ of 4.7 that is too damped to count as a plasmon. With such a loss a zero counts only if its width is under a fifth of its energy, and this one's width is more than that energy. The mean ε has no plasmon up to 24 eV.", "The mean ε₂ of the transitions between bands is already over 1 at 0.3 eV, the lowest energy that is looked at, so no onset is given.", "At 633 nm, depending on the polarisation, it reflects 65% along a, 62% along b and 64% along c, a contrast of 2 points by the unrounded values.", "The absorption of a small sphere of it in water has no strong, clear peak between 0.5 and 5 eV, but rises to 72 μm² per μm³ by 5 eV. The sphere's plasmon needs ε₁ near −3.5 and a small ε₂.", "From 7.17 eV to 8 eV, the highest that is looked at, ε₁ is negative for one polarisation and positive for another, and that is the widest of several such stretches. But to count as hyperbolic it has to be larger in size than ε₂ in both, and no such range is 0.05 eV wide. Within that stretch it comes nearest at 7.87 eV, where ε is −0.08 + 3.7i along a, 0.17 + 3.8i along b and −0.16 + 3.4i along c."]}, "run_times": {"this_property": ["r²SCAN single point with independent-particle optics (12 atoms, 288 k-points, 72-point k-mesh for the optics, 196 bands, k·p interpolation between the k-points): 2.8 min on 4 vCPUs (Intel Xeon)."]}}